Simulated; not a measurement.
{"formula": "Ba4SbAsO", "space_group": "I4mm", "property": "refractive index and optical absorption", "method": {"name": "r²SCAN+rVV10 by independent particles, moved to HSE06's gap, without excitons, local fields, phonons or spin–orbit coupling", "program": "dft", "known_error": "In our tests on 54 crystals with direct gaps over 1.2 eV, it missed the refractive index measured below the gap by 3% on average, while Abbe numbers were about a quarter too high, and absorption near the edge was often only half the measured."}, "notes": ["If p, d or f levels of Sb form a band edge, spin–orbit coupling mixes them, which can shrink the spread between polarisations.", "The onsets share the error of HSE06's gap. In our tests on 150 semiconductors to which it gave 1 to 4 eV, HSE06 missed the measured gap by 0.3 eV on average, and was up to about 1 eV too narrow in ionic ones.", "Coordinates of k are in the reciprocal axes of the conventional cell.", "The remaining notes are on the crystal's structure and ground state.", "Without spin–orbit coupling, a narrow gap in r²SCAN+rVV10 of a compound of Sb, Te, Hg or Tl can be too wide as well as too narrow.", "With spin–orbit coupling a gap in r²SCAN+rVV10 is usually too narrow, so it needn't be nearer the real one than the gap without."], "caution": "Some of these results are doubtful; see the notes after them.", "structure": {"cell": {"a": 5.152, "c": 18.189}, "sites": [["Ba", "2a", 0, 0, 0], ["Ba", "2a", 0, 0, 0.3555], ["Ba", "4b", 0, 0.5, 0.163], ["Sb", "2a", 0, 0, 0.8051], ["As", "2a", 0, 0, 0.5342], ["O", "2a", 0, 0, 0.1422]], "relaxed_in": "r²SCAN+rVV10", "starting_structure": "a calculated one from the Open Quantum Materials Database"}, "values": {"refractive_index_at_long_wavelengths": 2.78, "electronic_permittivity": 7.71, "refractive_index_at_589_nm": 3.26, "refractive_index_at_589_nm_by_polarisation": {"across c": 3.11, "along c": 3.55}, "birefringence_at_long_wavelengths": 0.024, "birefringence_at_589_nm": 0.445, "abbe_number": null, "onset_of_direct_absorption_at_1_per_μm_eV": 1.23, "onset_above_band_gap_eV": 0.03, "onset_of_direct_absorption_at_10_per_μm_eV": 2.19, "direct_absorption_at_589_nm_per_μm": 8.0, "efficiency_of_an_ideal_solar_cell_0.5_μm_thick_by_direct_absorption_percent": 31.5}, "ground_state": {"method": "r²SCAN+rVV10", "program": "dft", "energy_above_hull_meV_per_atom": 0, "magnetic_order": "none"}, "notes_on_the_results": {"notes": ["Every transition is moved up by 0.28 eV, which makes the least direct gap 1.20 eV, as in HSE06. That is also its band gap.", "The transition across r²SCAN+rVV10's least direct gap, at the zone-boundary point k = (0, 0, 1), is allowed: its Kane energy 2|p|²/m is 2.55 eV, as a mean over polarisations (3.8 across c and 0.00 along c). That is summed over the 2 transitions within about 0.03 eV of the lowest.", "Some polarisation reaches 1 per μm at 1.22 eV, and at 1.85 eV all of them do, a spread of 0.63 eV. By axis, it is first reached at 1.22 eV across c and 1.85 eV along c.", "Up to 8 eV, the mean ε₂, smoothed, has peaks of 9.9 at 3.0 eV and 8.9 at 3.7 eV.", "Light of 589 nm lies above the direct gap, so the index there is the real part of a complex one, which we haven't tested and which can change fast with the wavelength. The mean index rises by 0.4001 from 656 to 486 nm, for an Abbe number of 5.7, which doesn't count, since the crystal absorbs at or near those wavelengths.", "Sunlight (AM1.5G) offers 39.9 mA/cm² above the band gap of 1.20 eV, of which a film 500 nm thick on a mirror, with no reflection at its front, absorbs 37.7. With only the radiative loss of a perfect absorber with that gap, a film's efficiency would be 31.5%.", "Spin–orbit coupling, which is left out, narrows the least direct gap by 0.16 eV, and may move the onsets by as much. The absorption at 589 nm could then be much stronger."]}, "run_times": {"this_property": ["HSE06 single point with band energies (7 atoms, 64 k-points, bands at 1 k-point): 23 s on 16 vCPUs (AMD EPYC).", "r²SCAN+rVV10 single point with independent-particle optics, 2 runs (7 atoms, 64 k-points): 29 s (1 k-point for the optics, 33 empty bands) and 3.5 min (62 empty bands) on 4 vCPUs (AMD EPYC).", "Together these used 22 vCPU-minutes."]}}